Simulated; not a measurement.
{"formula": "Lu(ClO4)3·3H2O", "space_group": "P-1", "property": "Bader charges", "method": {"name": "r²SCAN+rVV10, with Bader's analysis of the density", "program": "our DFT code", "known_error": "In our tests on over 100 crystals, our DFT code's and VASP's mean charges of an element differed by 0.01 e in the median, and by about 0.3 e at most, in perchlorates, where our DFT code's match a calculation with all the electrons."}, "notes": ["Sites are numbered by element in the order of the structure's list, and are given only where an element's atoms differ by 0.05 e or more.", "A Bader charge is not an oxidation state: in a salt it's usually smaller, and in an alloy it also counts how the atoms share the space.", "Our own script averages the atoms' charges, and gives any maximum of the density on a bond between two like atoms of a non-metal or metalloid to those atoms.", "The remaining notes are on the crystal's structure and ground state.", "The gap in r²SCAN+rVV10 is typically 20 to 30% too narrow, by our tests."], "values": {"mean_charges_e": {"Lu": 2.36, "H": 0.65, "Cl": 3.38, "O": -1.1}, "charges_of_unlike_sites_e": {"Cl1": 3.37, "Cl2": 3.36, "Cl3": 3.42, "O1": -1.25, "O2": -1.06, "O3": -1.05, "O4": -1.06, "O5": -1.05, "O6": -1.05, "O7": -1.26, "O8": -1.04, "O9": -1.05, "O10": -1.07, "O11": -1.05, "O12": -1.06, "O13": -1.08, "O14": -1.05, "O15": -1.26}, "mean_basin_volumes_Å3": {"Lu": 11.4, "H": 1.7, "Cl": 5.3, "O": 15.6}}, "structure": {"cell": {"a": 7.348, "b": 8.25, "c": 10.312, "alpha": 80.01, "beta": 79.74, "gamma": 64.03}, "sites": [["Lu", "2i", 0.2025, 0.4955, 0.2443], ["H", "2i", 0.0575, 0.7767, 0.0199], ["H", "2i", 0.1319, 0.2401, 0.8935], ["H", "2i", 0.1179, 0.6918, 0.4787], ["H", "2i", 0.2358, 0.768, 0.3624], ["H", "2i", 0.3897, 0.7901, 0.8036], ["H", "2i", 0.4241, 0.7672, 0.6517], ["Cl", "2i", 0.0467, 0.1451, 0.2589], ["Cl", "2i", 0.277, 0.2742, 0.5724], ["Cl", "2i", 0.4947, 0.2779, 0.9461], ["O", "2i", 0.0142, 0.7213, 0.1034], ["O", "2i", 0.0287, 0.9069, 0.8389], ["O", "2i", 0.0933, 0.3, 0.1946], ["O", "2i", 0.1082, 0.7976, 0.6304], ["O", "2i", 0.1482, 0.404, 0.6679], ["O", "2i", 0.1733, 0.3315, 0.4512], ["O", "2i", 0.1828, 0.6761, 0.3882], ["O", "2i", 0.2312, 0.0016, 0.301], ["O", "2i", 0.2952, 0.0973, 0.6236], ["O", "2i", 0.3464, 0.4259, 0.0212], ["O", "2i", 0.3408, 0.8387, 0.9775], ["O", "2i", 0.3973, 0.1791, 0.9093], ["O", "2i", 0.4255, 0.6407, 0.1738], ["O", "2i", 0.4685, 0.2863, 0.5417], ["O", "2i", 0.488, 0.7259, 0.7329]], "relaxed_in": "r²SCAN+rVV10", "starting_structure": "a calculated one from the Materials Project"}, "ground_state": {"method": "r²SCAN+rVV10", "program": "our DFT code", "energy_above_hull_meV_per_atom": 58, "magnetic_order": "none"}, "run_times": {"this_property": ["Our DFT code, r²SCAN+rVV10 single point with Bader charges (50 atoms, 75 k-points): 48 s on 16 vCPUs (AMD EPYC)."]}}